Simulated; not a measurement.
{"formula": "Cu5As2", "space_group": "Ibam", "property": "plasma frequency and Fermi velocity", "method": {"name": "r²SCAN", "program": "The DFT code and BoltzTraP2 26.3.1", "known_error": "In our tests on 28 metals, its plasma frequencies missed the measured ones by 13% in the median and were mostly too high, most of all in the magnets Fe and FeSn, at 1.7 and 2.6 times the measured."}, "notes": ["BoltzTraP2 interpolated the bands from 1268 irreducible k-points. The sums over the Fermi surface are at 300 K, without spin–orbit coupling. The plasma frequency is Drude's, unscreened. All electrons are taken to have one mean free path λ, which isn't calculated. Correlations that make electrons heavier are left out."], "values": {"plasma_frequency_eV": 4.78, "rms_fermi_velocity_1e5_m_per_s": 6.37, "resistivity_times_mean_free_path_1e-16_ohm_m2": 14.3, "lowest_plasma_frequency_eV": 4.65, "highest_plasma_frequency_eV": 4.87, "resistivity_times_mean_free_path_along_best_axis_1e-16_ohm_m2": 13.4, "resistivity_times_mean_free_path_along_worst_axis_1e-16_ohm_m2": 14.9}, "structure": {"cell": {"a": 5.937, "b": 11.457, "c": 5.531}, "sites": [["Cu", "4a", 0, 0, 0.25], ["Cu", "8g", 0, 0.2303, 0.25], ["Cu", "8j", 0.1909, 0.3961, 0], ["As", "8j", 0.2242, 0.6172, 0]], "relaxed_in": "r²SCAN", "starting_structure": "a measured one from the Crystallography Open Database"}, "ground_state": {"method": "r²SCAN", "program": "dft", "energy_above_hull_meV_per_atom": 52, "magnetic_order": "none"}, "notes_on_the_results": {"notes": ["The plasma frequency is 4.87 eV along a, 4.82 along c and 4.65 along b, with a root mean square of 4.78.", "The resistivity times λ is 13.4 × 10⁻¹⁶ Ω m² along a, 14.6 along b and 14.9 along c, with a harmonic mean of 14.3."]}, "run_times": {"this_property": ["r²SCAN single point with band energies, 8 runs (14 atoms, 245 k-points): from 8 s (bands at 77 k-points) to 39 s (bands at 634 k-points) on 16 vCPUs, summing to 2.9 min.", "BoltzTraP2, band interpolation and Boltzmann transport, 4 runs (14 atoms, 6 bands): from 6 s (77 irreducible k-points) to 15 s (1,268 irreducible k-points) on 4 vCPUs (AMD EPYC), summing to 36 s.", "Together these used 48 vCPU-minutes."]}}